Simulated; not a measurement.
{"formula": "Th3Tl5", "space_group": "Cmcm", "property": "surface energy and work function", "of": {"face": "(1 1 0)", "termination": "half a plane of Tl, with Th at 0.80 Å beneath it as cut"}, "method": {"name": "r²SCAN on a slab", "program": "dft", "known_error": "In our r²SCAN tests, work functions were 0.2 eV too low on average and up to 0.7 (37 faces of 16 crystals), and five elements' mean surface energies within 21% of measurement; compounds' are untested."}, "notes": ["The surface stress is rough: in our test on one face of a metal, it went from 0.8 to 1.9 N/m with the mesh and the thickness.", "The cut leaves half of one plane on each side, and a face that ends in a whole plane can have very different values.", "The cut breaks 20.0 Th–Tl (3.43 to 3.60 Å) and 11.4 Tl–Tl (3.10 to 3.45 Å) bonds per nm², for the two new faces together.", "The slab is bare and stoichiometric. A learned potential (PET-OMat) chose its cut and starting positions, from which r²SCAN relaxed it. A reconstruction may have been missed, and no other thickness was tried.", "The values leave out spin–orbit coupling."], "values": {"surface_energy_J_per_m2": 0.95, "work_function_eV": 3.76, "tensile_surface_stress_averaged_over_directions_N_per_m": 0.6, "outer_atoms_move_out_from_slab_middle_A": {"Tl": -0.27}}, "structure": {"cell": {"a": 10.375, "b": 8.388, "c": 10.474}, "sites": [["Th", "4c", 0, 0.1216, 0.25], ["Th", "8e", 0.2924, 0, 0], ["Tl", "4c", 0, 0.5089, 0.25], ["Tl", "8f", 0, 0.1976, 0.5448], ["Tl", "8g", 0.2148, 0.7844, 0.25]], "relaxed_in": "r²SCAN", "starting_structure": "a calculated one from the Materials Project", "slab": {"atoms": 32, "thickness_A": 13.0, "surface_cell": {"a": 6.67, "b": 10.47, "gamma": 90.0}}}, "ground_state": {"method": "r²SCAN", "program": "dft", "energy_above_hull_meV_per_atom": 0, "magnetic_order": "none"}, "notes_on_the_results": {"notes": ["Another cut of this face gives 1.02 J/m², as the mean of its two sides.", "Another cut of this face gives 1.0 J/m²."]}, "run_times": {"this_property": ["The learned potential PET-OMat, first guess at the structure, which DFT may not use (16 atoms): 11 s on 4 vCPUs (AMD EPYC).", "The learned potential PET-OMat, screening and relaxations of candidate slabs, 3 runs (at most 112 atoms): from 49 s (1 face) to 5.7 min (13 faces) on 16 vCPUs, summing to 7.5 min.", "r²SCAN relaxation in a fixed cell, 6 runs (cell with vacuum): from 46 s (32 atoms, 18 k-points, 5 steps) to 3.1 min (32 atoms, 24 k-points, 11 steps) on 16 vCPUs, summing to 9.2 min.", "r²SCAN single point, 9 runs: from 38 s (16 atoms, 567 k-points) to 2.8 min (32 atoms, 54 k-points, cell with vacuum) on 16 vCPUs, summing to 14 min.", "Together these used 8.3 vCPU-hours.", "These runs were for 6 cuts of its faces together."]}}